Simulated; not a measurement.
{"formula": "ScAlV2O6", "space_group": "P1", "property": "band gap and magnetic moments under pressure", "method": {"name": "r²SCAN+U (U = 1 eV on V), from cells of slightly less and more volume with the shape and atoms relaxed, at 0 K", "program": "dft", "known_error": "In our tests of r²SCAN on nine mostly stiff crystals without moments, the gap's dE/d ln V was on average 1.0 eV from the measured one and its dE/dP 7 meV per GPa, though a soft crystal's error per GPa can be many times that, and those tests say nothing of a magnet's slopes."}, "notes": ["The remaining notes are on the crystal's structure and ground state.", "In our tests on oxides, the gap in r²SCAN with a U missed measured ones by 0.5 eV on average, and was about as often too wide as too narrow.", "r²SCAN+U can choose the wrong magnetic order, or give one to a crystal that really has none.", "With a U, an order of the d orbitals can distort a crystal far more than it really does."], "caution": "The crystal's structure or ground state is in some doubt; see the notes after the results.", "values": {"gap_slope_with_pressure_meV_per_GPa": -8.0, "gap_slope_with_log_volume_eV": 1.74, "least_direct_gap_slope_with_log_volume_eV": 1.72, "log_moment_slope_with_log_volume": 0.15, "hydrostatic_bulk_modulus_GPa": 218}, "structure": {"cell": {"a": 5.037, "b": 5.049, "c": 5.399, "alpha": 63.01, "beta": 62.3, "gamma": 60.69}, "sites": [["Sc", "1a", 0, 0, 0], ["Al", "1a", 0.5159, 0.5048, 0.4778], ["V", "1a", 0.2099, 0.1982, 0.3827], ["V", "1a", 0.718, 0.703, 0.8681], ["O", "1a", 0.1291, 0.4219, 0.6693], ["O", "1a", 0.3244, 0.9002, 0.1849], ["O", "1a", 0.4289, 0.7839, 0.6702], ["O", "1a", 0.5937, 0.3142, 0.1909], ["O", "1a", 0.7968, 0.1314, 0.6624], ["O", "1a", 0.8997, 0.5985, 0.1836]], "relaxed_in": "r²SCAN+U (U = 1 eV on V)", "starting_structure": "a calculated one from the Alexandria database"}, "ground_state": {"method": "r²SCAN+U", "program": "dft", "energy_above_hull_meV_per_atom": 51, "band_gap_eV": 1.15, "magnetic_order": "ferromagnetic"}, "notes_on_the_results": {"notes": ["With 2% less and more volume (steps of 0.02 in ln V), and the shape and atoms relaxed, in the same magnetic order, the pressure changes by +4.54 and −4.18 GPa, which is a bulk modulus of 218 GPa. Each 1% of volume changes a by 0.30%, b by 0.32% and c by 0.37%, and the angles too.", "The r²SCAN+U gap changes by −35 meV when squeezed and by +35 meV when stretched, so dE/d ln V is 1.74 eV and dE/dP is −8.0 meV per GPa.", "The least direct gap changes by −35 meV when squeezed and by +34 meV when stretched, so its dE/d ln V is 1.72 eV and its dE/dP is −7.9 meV per GPa.", "The integral of the spin density's size, which is 0.42 μB per atom, changes by −0.28% when squeezed and by +0.30% when stretched, so d ln m/d ln V is 0.15. The net moment doesn't change.", "The remaining notes are on the crystal's structure and ground state.", "The crystal's relaxation began in space group R3 with 10 atoms in the primitive cell, and didn't keep that symmetry."]}, "run_times": {"this_property": ["r²SCAN+U relaxation in a fixed cell, 11 runs (20 atoms, 210 k-points, spin-polarised): from 77 s (2 steps) to 4.6 min (5 steps) on 16 vCPUs (AMD EPYC), summing to 33 min.", "r²SCAN+U single point, 3 runs (10 atoms, 448 k-points, spin-polarised): 22 to 42 s each on 16 vCPUs (AMD EPYC), summing to 93 s.", "r²SCAN+U single point with band energies, 3 runs (10 atoms, 448 k-points, spin-polarised): from 24 s to 32 s (both of those: bands at 160 k-points) on 16 vCPUs (AMD EPYC), summing to 86 s.", "Together these used 9.7 vCPU-hours."]}}